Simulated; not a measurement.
{"formula": "CrV(PO4)2F2", "space_group": "P-1", "property": "magnetic ground state among collinear orders", "method": {"name": "r²SCAN+U (U = 1 eV on Cr and 1 eV on V)", "program": "dft", "known_error": "On oxides and halides with a U in our tests, it told rightly whether a magnet has a net moment or is an antiferromagnet in 158 of 184, missed measured ordered moments by 0.3 μB on average, and gave an order to 10 of 11 that really have none. Its competing phases and elements may have used one too. Put on one zero, their energies agreed within 0.13 meV per atom in nine of ten, but about one magnetic run in fifty ended in another state."}, "notes": ["The moments are spins alone, and a site's is that within a sphere whose radius is about 0.4 of its atom's shortest bond.", "In our tests on oxides, the gap in r²SCAN with a U missed measured ones by 0.5 eV on average, and was about as often too wide as too narrow."], "caution": "Some of these results are doubtful; see the notes after them.", "values": {"magnetic_order": "ferromagnetic", "kind_of_order_is_decided_in_this_method": false, "net_moment_μB_per_formula_unit": 3.0, "magnetisation_T": 0.21, "site_moments_μB": {"Cr": 2.4, "V": 0.07}, "list_of_orders": [{"order": "parallel spins", "energy_meV_per_magnetic_atom": 0}, {"order": "spins opposed in all of the Cr–Cr pairs at 5.02 Å, none at 5.15 Å and all at 7.19 Å", "energy_meV_per_magnetic_atom": 0.0}, {"order": "spins opposed in none of the Cr–Cr pairs at 5.02 Å, none at 5.15 Å and all at 7.19 Å", "energy_meV_per_magnetic_atom": 1.4}, {"order": "spins opposed in all of the Cr–Cr pairs at 5.02 Å, none at 5.15 Å and none at 7.19 Å", "energy_meV_per_magnetic_atom": 1.8}]}, "structure": {"cell": {"a": 5.024, "b": 5.155, "c": 7.194, "alpha": 110.24, "beta": 107.73, "gamma": 93.76}, "sites": [["Cr", "1a", 0, 0, 0], ["V", "1h", 0.5, 0.5, 0.5], ["P", "2i", 0.0838, 0.3736, 0.7486], ["O", "2i", 0.1484, 0.1385, 0.8236], ["O", "2i", 0.1646, 0.6648, 0.9207], ["O", "2i", 0.2471, 0.3665, 0.5943], ["O", "2i", 0.2399, 0.6855, 0.3858], ["F", "2i", 0.3539, 0.1865, 0.2428]], "relaxed_in": "r²SCAN+U (U = 1 eV on Cr and 1 eV on V)", "starting_structure": "a calculated one from the Materials Project"}, "ground_state": {"method": "r²SCAN+U", "program": "dft", "energy_above_hull_meV_per_atom": 49}, "notes_on_the_results": {"notes": ["By their coarse meshes of k-points, the list's energies can be several meV off.", "The magnetic order is undecided, since the lowest states are too close to rank with confidence. One of them has opposed spins and no net moment, and the values are for another.", "This is the lowest state found from ten collinear starts. The list's distances and energies, per Cr, are from rougher runs with fewer k-points, on the structure relaxed from parallel spins. With the full k-points, and relaxed only where that promised a gain, the best other state lies within 0.1 meV per Cr of it. The gap depends on the order: in r²SCAN+U and on the same k-points, another state, with opposed spins and no net moment, has a gap that is 0.09 eV wider. In the rougher runs, an opposed order at +3.8 meV per Cr has a gap in r²SCAN+U that is 0.30 eV wider than parallel spins'. The list leaves out further states, from +3.0 up."]}}